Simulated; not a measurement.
{"property": "adsorption energy", "adsorbate": "HF", "adsorbate_name": "hydrogen fluoride", "adsorbate_formula": "HF", "surface": "bare Pd(111)", "series": ["Adsorption of the hydrides of C, N, O and F on bare Pd(111), changing the element", "Adsorption of the hydrogen halides on bare Pd(111), changing the halogen", "Adsorption of fluorinating gases on bare Pd(111), changing the gas", "Adsorption of HF on the close-packed faces of bare metals, changing the metal"], "definition": "The energy of the slab with one adsorbate, less those of the relaxed clean slab and the free adsorbate, so that a negative one means binding. It has no zero-point, thermal or spin–orbit term.", "method": "Plane-wave PAW DFT, with a dipole correction and Gaussian smearing of 0.2 eV, extrapolated to none. r²SCAN+rVV10 relaxed the slabs at a cutoff of 570 eV with a shifted 2×2 mesh, and their energies are single points with a shifted 3×3 mesh. rev-vdW-DF2 and vdW-DF2 each relaxed the lowest structure and its references again, with no search of its own (so a looser form may be lower in it) and with the slab scaled to its own lattice, at 510 eV (570 for vdW-DF2). The free adsorbate is in a box, at Γ with 0.01 eV of smearing. The DFT code's cutoffs are the middle of a smooth edge, and its single points have its search for lower electronic states. The slab's runs have no spin, though r²SCAN+rVV10 would lower the clean one's free energy at this smearing by 0.43 eV by making it magnetic, which is probably an artefact.", "slab": "The slab was cut from the bulk crystal, with 4 atomic layers. The lowest 2 are held at the bulk's places. Its cell has 64 Pd, and one adsorbate on one side, which is 0.95 per nm².", "search": "The learned potential PET-MAD with D3 and another learned potential proposed poses from 208 starts and 24 further moves. DFT took a few steps in 10 trials, and went on to relax 4. The search was for the whole molecule, and didn't look for its reactions, whose products may lie much lower. Starts were put in contact, so a barrier may lie between the gas and a structure here.", "known_errors": "Against 16 measured energies of NH₃ and small organic molecules on Cu, Ag, Au and Pt, r²SCAN+rVV10 failed our check. It missed them by 0.22 eV on average (31% of their mean), always binding too strongly, and changes between like cases by 0.22 eV (42%). The other methods' errors in the energies were 11% in rev-vdW-DF2, 34% in vdW-DF2 and 55% in RPBE (4 cases). None of those adsorbates had F. Against the RPA on its own structures, on Cu, Ru, Mo and TiN, r²SCAN+rVV10 bound molecules more strongly by 0.42 eV on average (44%, in 38 cases), and atoms and radicals by 0.45 eV (12%, in 17). rev-vdW-DF2 did so by 21% and 13%. In 70 random cases, two searches that were at least as thorough as this one differed by over 0.05 eV in five (by up to 1.2 eV, or about 50%), and in a sixth only one of them found a minimum with the molecule whole. So a lower structure is missed in a few per cent or more. In 25 cases, 1.3 to 2 times the area moved the energy by 0.02 eV on average (1%), and 0.19 at most. On ten metallic faces two more held layers moved CO's and O's energies by 0.06 eV on average (2%), and by 0.13 at most.", "adsorption_energy_eV": {"r²SCAN+rVV10": -0.27, "rev-vdW-DF2": -0.19, "vdW-DF2": -0.17}, "agreement": "The 3 functionals agree on the sign. They span 0.10 eV, or 37% of r²SCAN+rVV10's value.", "in_r²SCAN+rVV10": {"geometry": {"about": "A bond here is a distance within 0.4 Å of the sum of two covalent radii, or 0.3 Å with H.", "binding": "No atom of it is within bonding distance of the surface, and it has no ordinary hydrogen bond.", "pair_that_comes_nearest_to_a_bond_ang": {"adsorbate H to surface Pd": 2.51}, "height_of_its_lowest_F_over_the_outermost_Pd_ang": 2.67, "its_most_changed_bonds_free_and_adsorbed_ang": {"F–H": [[0.921, 0.94]]}, "largest_move_in_the_slab_but_for_H_ang": {"Pd": 0.01}, "shortest_distance_to_its_periodic_images_ang": 10.37}, "parts_of_the_energy_eV": {"straining_the_slab": 0.0, "straining_the_adsorbate": 0.02, "joining_the_two_in_those_shapes": -0.29}, "rVV10's_term_within_the_whole_eV": -0.08, "bader_charges_e": {"net_on_the_adsorbate's_atoms": -0.06}, "dipole_of_the_free_adsorbate_debye": 1.79, "work_function_clean_and_covered_eV": [5.33, 5.66], "d_band_centre_of_the_clean_site_from_the_fermi_level_eV": {"Pd": -1.82}, "vibrations": {"about": "Harmonic and unscaled. The slab is fixed. Modes against the surface are rough, and those under 100 cm⁻¹ aren't listed.", "free_per_cm": [4092], "adsorbed_per_cm": [3639, 319, 109], "change_of_zero_point_energy_on_adsorption_eV": 0.01}, "structure": {"about": "In Å, from the slab's nearest atom, with z along the outward normal.", "cell_ang": [[11.004, 0.0, 0.0], [-5.502, 9.529, 0.0], [0.0, 0.0, 24.0]], "adsorbate": ["F 1.35 -1.52 2.67", "H 1.22 -0.85 2.03"], "nearest_atoms_of_the_slab": ["Pd 0.00 0.00 0.00", "Pd 1.38 -2.40 0.00", "Pd 2.75 0.00 0.00", "Pd -1.38 -2.39 0.00", "Pd 1.38 2.38 0.01", "Pd 4.13 -2.39 0.00", "Pd 0.00 -4.77 0.00", "Pd 2.75 -4.78 0.00", "Pd -0.01 -1.59 -2.25", "Pd -2.75 0.00 0.00"]}}, "as_the_other_functionals_relaxed_it": {"rev-vdW-DF2": {"lattice_longer_by_percent": 0.6, "distance_from_its_H_to_Pd_ang": 2.56}, "vdW-DF2": {"lattice_longer_by_percent": 5.1, "distance_from_its_H_to_Pd_ang": 2.64}}, "orbital_levels_from_the_vacuum_eV": {"about": "An empty level within 1.2 eV of the vacuum is left out.", "r²SCAN+rVV10": {"free_adsorbate": {"highest_filled": -10.07}}}, "runs_below": "They are those on the slab with its adsorbate, and any that ran out of memory. The references' had like inputs, and are left out with their warnings. The first steps were stopped after six on purpose, which the DFT code can call a failure.", "run_times": ["relaxations with a learned potential, and not DFT (66 atoms): 15 s on one shared H100.", "search for poses with the learned potential PET-MAD-S 1.6.0 and D3 (66 atoms): 543 s on 16 vCPUs (AMD EPYC).", "r²SCAN+rVV10 first steps from several poses in the DFT code, 3 runs (66 atoms): 369 to 927 s each on 8 vCPUs (AMD EPYC).", "r²SCAN+rVV10 relaxation, 4 runs (66 atoms): 83 to 181 s each on 8 vCPUs (AMD EPYC).", "r²SCAN+rVV10 forces at displaced structures, for vibrations, in the DFT code (66 atoms): 648 s on 8 vCPUs (AMD EPYC).", "r²SCAN+rVV10 single point, 4 runs (66 atoms): 360 to 591 s each on 8 vCPUs (AMD EPYC).", "rev-vdW-DF2 relaxation (66 atoms): 158 s on 8 vCPUs (AMD EPYC).", "rev-vdW-DF2 single point (66 atoms): 132 s on 8 vCPUs (AMD EPYC).", "vdW-DF2 relaxation (66 atoms): 488 s on 8 vCPUs (AMD EPYC).", "vdW-DF2 single point (66 atoms): 115 s on 8 vCPUs (AMD EPYC)."]}